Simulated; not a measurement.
{"formula": "EuMo6S8", "space_group": "P-1", "property": "surface energy and work function", "of": {"face": "(1 -1 0)", "termination": "half a plane of S, with S at 1.17 Å beneath it as cut"}, "method": {"name": "r²SCAN on a slab", "program": "dft", "known_error": "In our r²SCAN tests on four faces of Fe and Ni, work functions were 0.25 to 1.0 eV too low, and Fe's mean surface energy matched measurement; other magnets' are untested."}, "notes": ["The slab was started in the crystal's magnetic order, and no other was tried at the face.", "The surface stress is rough: in our test on one face of a metal, it went from 0.8 to 1.9 N/m with the mesh and the thickness.", "The moments are sizes, for each element's outermost atoms, however deep those lie. Each is within a sphere whose radius is about 0.4 of its atom's shortest bond, so a change in that bond at the face changes the value by that alone.", "The cut isn't flat, but goes round some atoms.", "The slab is bare and stoichiometric. A learned potential (PET-OMat) chose its cut and starting positions, from which r²SCAN relaxed it. A reconstruction may have been missed, and no other thickness was tried.", "The remaining notes are on the crystal's structure and ground state.", "The crystal's structure is within 0.1 Å of space group R-3.", "r²SCAN puts Eu's filled 4f levels too high, which narrows the gap of a compound of divalent Eu or closes it, and its volume can be 5% too small.", "r²SCAN can choose the wrong magnetic order in a metal."], "caution": "The crystal's structure or ground state is in some doubt; see the notes after the results.", "values": {"surface_energy_J_per_m2": 0.56, "work_function_eV": 5.23, "tensile_surface_stress_averaged_over_directions_N_per_m": 0.7, "outer_atoms_move_out_from_slab_middle_A": {"S": 0.09}, "moment_within_spheres_of_topmost_atoms_μB": {"Eu": 6.67}, "their_moment_within_spheres_in_the_crystal_μB": {"Eu": 6.64}}, "structure": {"cell": {"a": 6.532, "b": 6.577, "c": 6.586, "alpha": 89.37, "beta": 89.4, "gamma": 88.88}, "sites": [["Eu", "1a", 0, 0, 0], ["Mo", "2i", 0.233, 0.561, 0.42], ["Mo", "2i", 0.4189, 0.23, 0.5615], ["Mo", "2i", 0.4376, 0.5815, 0.7697], ["S", "2i", 0.1262, 0.3791, 0.7446], ["S", "2i", 0.2463, 0.2412, 0.2441], ["S", "2i", 0.2561, 0.8751, 0.6224], ["S", "2i", 0.3788, 0.7423, 0.1262]], "relaxed_in": "r²SCAN", "starting_structure": "a measured one from the Crystallography Open Database", "slab": {"atoms": 45, "thickness_A": 13.8, "surface_cell": {"a": 6.59, "b": 9.36, "gamma": 90.9}}}, "ground_state": {"method": "r²SCAN", "program": "dft", "energy_above_hull_meV_per_atom": 0, "magnetic_order": "ferromagnetic", "kind_of_order_is_decided_in_this_method": false}, "notes_on_the_results": {"notes": ["The cut breaks 6.5 Eu–S (3.09 Å), 6.5 Mo–S (2.61 to 2.62 Å) and 3.2 Mo–Mo (3.29 to 3.32 Å) bonds per nm², for the two new faces together.", "The remaining notes are on the crystal's structure and ground state.", "The magnetic order is undecided, since the lowest states are too close to rank with confidence.", "The ground state's Fermi level lies about 0.4 eV below a gap of about 1.1 eV, with 2 holes between them for every 15 atoms."]}, "run_times": {"this_property": ["The learned potential PET-OMat, first guess at the structure, which DFT may not use (15 atoms): 10 s on 4 vCPUs (Intel Xeon).", "The learned potential PET-OMat, screening and relaxations of candidate slabs, 3 runs (at most 96 atoms): from 69 s (1 face) to 4.3 min (15 faces) on 16 vCPUs, summing to 6.7 min.", "r²SCAN relaxation in a fixed cell, 5 runs (spin-polarised, cell with vacuum): from 3.6 min (45 atoms, 24 k-points, 6 steps) to 7.5 min (60 atoms, 18 k-points, 10 steps) on 16 vCPUs (AMD EPYC), summing to 26 min.", "r²SCAN single point, 10 runs (spin-polarised): from 1.9 min (15 atoms, 810 k-points) to 13 min (30 atoms, 450 k-points) on 16 vCPUs, summing to 48 min.", "Together these used 21 vCPU-hours.", "These runs were for 5 cuts of its faces together."]}}